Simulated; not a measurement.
{"formula": "DyCuGe", "space_group": "P6_3mc", "property": "relaxed structure and ground state", "method": {"name": "r²SCAN+D4", "program": "our DFT code", "in_general": "The crystal is relaxed with density functional theory in our DFT code, a plane-wave PAW code, using r²SCAN+D4, with spin. That is r²SCAN, a meta-GGA functional, with the D4 correction for dispersion forces. DFT starts from a learned potential's guess (PET-MAD or PET-OMat) where that lies near the starting structure, and from the starting structure too where the guess goes far. A few collinear magnetic orders are tried wherever a moment survives, and the relaxation keeps the starting symmetry unless such an order lowers it. All this is at 0 K, for perfectly ordered crystals, without zero-point energy, spin–orbit coupling or a Hubbard U. D4 adds an attraction between pairs of atoms, whose strength goes by their elements, their numbers of neighbours and their estimated charges, and a term for triples. For many elements the pairs' strength can change abruptly with the number of neighbours, which put steps of up to 40 meV per atom in the energies of their measured crystals as we scaled the cells. Such steps turned up with Be, Na, Mg, K, Ca, Cr, Mn, Fe, Co, Ni, Rb, Sr, Tc, Ru, Pd, In, Sn, Cs, Ba, Eu, Re, Os, Tl and Pb, though seldom with some of them. Smaller ones, of up to about 7 meV per atom, also turned up with some of the other elements, most often Mo and W.", "caveats": ["Holding 4f in the core leaves false steps in formation energy. Beyond La's own error against measurement, our sesquioxides in plain r²SCAN are bound too weakly by 0.4 eV for each Pr, 0.25 for Nd and 0.1 for Sm, and too strongly by up to 0.1 for Tb to Er and 0.2 for Tm.", "The steps are smaller in alloys. The energy above competing phases mostly cancels these steps. A frozen 4f shell overstates the lanthanides' contraction. In our r²SCAN tests against measured cells, insulators' volumes were typically 2% too large with Pr or Nd and 1 to 2% too small with Dy to Tm, against 0.5% too large with Y, La or Lu.", "Our PAW files hold the 4f electrons of Dy in the core, as those of a trivalent ion, so its 4f moments and levels are left out unless a method treats that shell by name."]}, "notes": ["Dy is calculated as trivalent, with its 4f electrons held in the core, so their moment and levels are left out. Its PAW file is pslibrary's, regenerated by Quantum ESPRESSO 7.5's atomic code with an added f projector that was set by agreement with VASP.", "Holding 4f in the core leaves false steps in formation energy. Beyond La's own error against measurement, our sesquioxides in plain r²SCAN are bound too weakly by 0.4 eV for each Pr, 0.25 for Nd and 0.1 for Sm, and too strongly by up to 0.1 for Tb to Er and 0.2 for Tm. Gd's and Lu's, with 4f in the valence, are 0.15 and 0.2 too weak on that scale. The steps are smaller in alloys. The energy above competing phases mostly cancels these steps. A frozen 4f shell overstates the lanthanides' contraction. In our r²SCAN tests against measured cells, insulators' volumes were typically 2% too large with Pr or Nd and 1 to 2% too small with Dy to Tm, against 0.5% too large with Y, La or Lu."], "structure": {"cell": {"a": 4.207, "c": 7.234}, "sites": [["Dy", "2a", 0, 0, 0], ["Cu", "2b", "1/3", "2/3", 0.2199], ["Ge", "2b", "1/3", "2/3", 0.7726]], "relaxed_in": "r²SCAN+D4", "starting_structure": "a calculated one from the Materials Project", "before_relaxation": {"space_group": "P6_3mc", "cell": {"a": 4.232, "c": 7.203}, "sites": [["Dy", "2a", 0, 0, 0], ["Cu", "2b", "1/3", "2/3", 0.2139], ["Ge", "2b", "1/3", "2/3", 0.7758]]}}, "values": {"volume_Å3_per_atom": 18.48, "density_g_per_cm3": 8.94, "formation_energy_eV_per_atom": -0.771, "band_gap_eV": 0.0, "magnetic_order_without_4f_moments": "none"}, "notes_on_the_results": {"notes": ["Relaxed DyCuGe: space group P6_3mc, 6 atoms in the primitive cell, 18.48 Å³ per atom, 8.94 g/cm³", "Neighbours: Dy has 6 Cu (3 at 2.90 and 3 at 3.16 Å), 6 Ge (3 at 2.93 and 3 at 3.13 Å) and 2 Dy at 3.62 Å. Cu has 3 Ge at 2.46 Å and 6 Dy (3 at 2.90 and 3 at 3.16 Å). Ge has 3 Cu at 2.46 Å and 6 Dy (3 at 2.93 and 3 at 3.13 Å).", "Formation energy: −0.771 eV per atom, from hcp Dy (space group P6_3/mmc, with weak ferromagnetic 5d moments in r²SCAN+D4), fcc Cu (space group Fm-3m) and Ge (space group Fd-3m).", "Magnetism: no moments. No lower state came from starting with parallel spins. Dy's 4f moment is left out, since its 4f electrons are held in the core.", "Band gap (r²SCAN+D4): none, so it is a metal. Its electrons could fill whole bands, but these overlap the next by at least 1.03 eV. The density of states at the Fermi level, averaged over about 0.1 eV, is 0.14 per eV per atom."]}, "run_times": {"this_calculation": ["The learned potential PET-OMat, first guess at the structure, which DFT may not use (6 atoms): 9 s on 4 vCPUs (Intel Xeon).", "Our DFT code, r²SCAN+D4 single point, 5 runs (6 atoms): from 12 s (405 k-points, light settings) to 23 s (1,008 k-points) on 4 vCPUs (Intel Xeon), summing to 99 s.", "Our DFT code, r²SCAN+D4 relaxation (6 atoms, 405 k-points, 7 steps): 30 s on 4 vCPUs (Intel Xeon).", "Our DFT code, r²SCAN+D4 single point with band energies (6 atoms, 600 k-points, bands at 168 k-points): 34 s on 4 vCPUs (Intel Xeon).", "Together these used 11 vCPU-minutes."]}}